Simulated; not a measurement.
{"material": "rutile TiO₂ with 2 Al for Ti and 1 O vacancy in 12 formula units, in the lowest arrangement found, stress-free", "wanted": "its permittivity, soft modes and gap, as a capacitor's dielectric", "series": ["rutile TiO₂ with n times 2 Al for Ti and 1 O vacancy, in the lowest arrangement found, stress-free: the share changes", "rutile TiO₂ with 2 M for Ti and 1 O vacancy in 12 formula units, in the lowest arrangement found, stress-free: M changes"], "method": "Plane-wave PAW DFT in VASP 6.6.1 (a patched build, r10), at 0 K and without spin, in a neutral periodic cell, Ti₁₀Al₂O₂₃. It has a cutoff of 600 eV, mostly the GW potentials, a correction for Pulay stress, and 8 k-points, moved a quarter of a step off Γ. The learned potential PET-MAD relaxed all 38 distinct arrangements of the added and missing atoms. It then searched for distortions from 212 shaken starts, and PBEsol relaxed its lowest 5 minima and went on from the lowest. The arrangements had two searches, of which the second and longer favoured symmetric ones, and replaced the first only if PBEsol put it 3 meV per formula unit lower. Each functional relaxed the atoms and the lattice itself, and went on downhill wherever a vibration at Γ was unstable, alone or with a strain, whose stiffness was taken from the learned potential. So only distortions with this cell's period were tried. Force constants are by central differences: along all 102 directions in PBEsol, and along the soft and polar ones (16 in r²SCAN+rVV10 and 19 in the LDA) in the others, with PBEsol's between the rest. Optical permittivities and Born charges are by perturbation theory, which VASP doesn't have for meta-GGAs. So each permittivity that is labelled r²SCAN+rVV10 has that functional's structure and forces, but PBEsol's optical part and Born charges on that structure. For fields of 1 MV/cm, the atoms are relaxed at fixed strain under the field's forces on their zero-field Born charges, with the symmetry that the field leaves. Gaps are on a finer mesh through Γ. A hybrid's is for the r²SCAN+rVV10 structure, as PBEsol's gap there plus the hybrid's change from it on a coarse mesh. The dielectric-dependent hybrid is PBE0 with its share of exact exchange set to 1 over PBEsol's mean optical permittivity there.", "definitions": "Permittivities are relative and at fixed strain, for one domain with classical ions at 0 K, and have no part from moving walls, hopping defects or carriers. a, b and c are the conventional axes of the ideal rutile structure, as this cell deforms them. Where it shears them, values along a, b and c are along the three perpendicular directions that lie nearest to them. A mean is a third of the trace. A numerical range is for every force constant being 0.1 eV/Å² stiffer or softer, and a permittivity is given as over a value where a direction that carries a dipole is too flat to resolve. The permittivity between two fields is the change in electric displacement over the change in field, each applied to the relaxed cell. An axis's soft mode is the lowest transverse vibration that gives at least a tenth of the ions' permittivity along it, or else the one that gives most. Where several give about a tenth, a slight change in the forces can change which that is. A negative frequency is an imaginary one. A polar distortion is one that allows a polarisation which the ions on their ideal sites wouldn't, and may be only a dopant's off-centring. Shifts are from the nearest ideal sites, less the anions' mean shift. Their polarisation has no part from the electrons, and includes that of the atoms that move around a dopant or vacancy, which isn't ferroelectricity. Space groups hold within 0.012 Å, and coordinations are Hoppe's effective ones. A cell's framework is the bonds of the cations on Ti's sites, up to 1.3 times each one's mean length. The cell counts as its phase while it keeps most of the ideal framework's bonds, gains few others, and keeps roughly its shape, so it may be tilted, distorted, or rebuilt around a dopant.", "known_errors": ["Against measurements, where the first method is judged by marks that were set beforehand. In these checks alone, a cell with any polar distortion counts as having a 1/ε of 0, since none of the measured crystals is ferroelectric.", "1/ε of rutile, anatase, SnO₂ and GeO₂ at room temperature, in r²SCAN+rVV10, PBEsol and the LDA: 7 values are off by a mean 27%, 31% and 21%, or with signs −23%, −31% and −19% (mark 20%). That misses.", "1/ε of rutile, titanates and BaZrO₃ under 50 K, in r²SCAN+rVV10, PBEsol and the LDA: 6 values are off by a mean 32%, 49% and 31%, or with signs −27%, −49% and −2.7% (mark 20%). That misses.", "1/ε between undoped oxides or their axes, in r²SCAN+rVV10, PBEsol and the LDA: 20 changes are off by 23%, 24% and 26% of their mean size (mark 50%); the sign is right in 20, 20 and 20 of 20 (mark 80%). That passes. Scored again afterwards, with each polar cell's own permittivity: 20 changes are off by 24%, 26% and 26% of their mean size; the sign is right in 20, 19 and 20 of 20.", "1/ε with doping or alloying, in rutile, perovskites and MgO, where Al in rutile has only a sign, in r²SCAN+rVV10, PBEsol and the LDA: 7 changes are off by 132%, 122% and 136% of their mean size (mark 50%); the sign is right in 8, 5 and 7 of 10 (mark 80%). That misses. Scored again afterwards, with each polar cell's own permittivity: 7 changes are off by 62%, 72% and 63% of their mean size; the sign is right in 8, 6 and 7 of 10.", "SrTiO₃'s permittivity between ±1 MV/cm at room temperature, from a fit that is probably extrapolated, and which of two directions in rutile a field lowers more, in r²SCAN+rVV10, PBEsol and the LDA: 1 value is off by 39%, 54% and 17%, or with signs 39%, 54% and 17% (mark 30%); the sign is right in 1, 1 and 1 of 1 (mark 100%). That misses.", "Undoped oxides' soft modes at room temperature, in r²SCAN+rVV10, PBEsol and the LDA: 11 values are off by a mean 17%, 27% and 15%, or with signs −14%, −27% and −9% (mark 15%). That misses.", "Undoped oxides' lattice constants at room temperature, in r²SCAN+rVV10, PBEsol and the LDA: 12 values are off by a mean 0.2%, 0.3% and 1.2%, or with signs −0.2%, −0.3% and −1.2% (mark 0.5%). That passes.", "Undoped oxides' optical permittivity, which for the first method is PBEsol's on its structure, in r²SCAN+rVV10, PBEsol and the LDA: 7 values are off by a mean 15%, 16% and 15%, or with signs 15%, 16% and 15% (mark 10%). That misses.", "Undoped oxides' gaps, mostly optical ones, in HSE06, the dielectric-dependent hybrid, r²SCAN+rVV10, PBEsol and the LDA: 18 values are off by a mean 8%, 6%, 29%, 42% and 40%, or with signs −2.6%, 3.0%, −29%, −42% and −40% (mark 10%); 11 changes are off by 38%, 20%, 38%, 48% and 43% of their mean size (mark 50%); the sign is right in 10, 11, 10, 9 and 10 of 11 (mark 80%). That passes.", "Undoped rutile TiO₂ is much too soft here. Its permittivity in r²SCAN+rVV10 is about 270 along a and 440 along c, against a measured 90 and 167 at room temperature, and 115 and 251 at 4 K (Samara and Peercy). So it probably turns polar too readily with strain or dopants. In PBEsol even the stress-free crystal distorts, by its vibration at (½, ½, ¼), which the real one doesn't.", "A ferroelectric cell's permittivity is that of one frozen domain. So a dopant or strain that makes it more polar can lower it here, and yet raise it at room temperature, by bringing the Curie point nearer. No such permittivity has a check against measurements.", "A finer k-mesh moved a soft mode's force constant by up to 0.1 eV/Å² in rutile, anatase and SrTiO₃, which is about 3% of a permittivity of 100, and 30% of one of 1,000. Equivalent axes can differ by as much. Four cases were repeated whole on finer meshes, which moved their gaps by under 1%.", "In the first 63 repeats in Quantum ESPRESSO, with other potentials, PBEsol's 1/ε differed by a median 3%. Soft crystals differed more: KTaO₃'s permittivity was about 330 here and 2,500 there, and BaO's 109 and 75.", "A doped cell is one arrangement, and not an average over them. So the arrangement, and the cell's shape, can decide the sign of a change, and of a trend with the share.", "The learned potential slightly favours polar forms. Of the first 135 cells that were searched again from another seed, two ended lower, by 1 and 4 meV per formula unit. "], "doubts": ["Some of these results are doubtful; see the notes after them."], "static_permittivity_along_a_b_c": {"r²SCAN+rVV10": [75.4, 75.4, 237], "PBEsol": [84.5, 84.5, 387], "LDA": [72.8, 72.8, 437]}, "mean_static_permittivity": {"r²SCAN+rVV10": 129, "PBEsol": 185, "LDA": 194}, "principal_static_permittivities": {"r²SCAN+rVV10": [59.5, 90.4, 238], "PBEsol": [67.2, 99.1, 389], "LDA": [58.2, 86.6, 438]}, "optical_permittivity_along_a_b_c": {"PBEsol on the r²SCAN+rVV10 structure": [6.14, 6.14, 7.4], "PBEsol": [6.08, 6.08, 7.3], "LDA": [6.21, 6.21, 7.48]}, "along c (the most polarisable axis in PBEsol)": {"static_permittivity's_numerical_range": {"r²SCAN+rVV10": [216, 263], "PBEsol": [297, 670], "LDA": [365, 550]}, "permittivity_between_fields_of_±1_MV_per_cm": {"r²SCAN+rVV10": 231, "PBEsol": 283, "LDA": 223}, "polarisation_gained_in_each_field_uC_per_cm2": {"r²SCAN+rVV10": [13.42, 27.32], "PBEsol": [12.98, 37.03], "LDA": [14.98, 24.32]}, "energy_stored_in_each_field_J_per_cm3": {"r²SCAN+rVV10": [5.71, 5.79], "PBEsol": [4.88, 5.15], "LDA": [6.02, 6.02]}}, "soft_mode_along_a_b_c_per_cm": {"r²SCAN+rVV10": [97, 97, 74], "PBEsol": [77, 77, 32], "LDA": [93, 93, 51]}, "its_share_of_the_ions'_permittivity": {"r²SCAN+rVV10": [0.22, 0.22, 0.37], "PBEsol": [0.15, 0.15, 0.43], "LDA": [0.26, 0.26, 0.48]}, "the_cell's_lowest_and_highest_optical_vibration_per_cm": {"PBEsol": [32, 822]}, "gap_eV": {"r²SCAN+rVV10": 2.35, "PBEsol": 2.02, "LDA": 1.94, "HSE06": 3.55, "dielectric-dependent hybrid": 3.37}, "dielectric-dependent_hybrid's_share_of_exact_exchange": 0.152, "space_group": {"r²SCAN+rVV10": "Pm, with a polar distortion", "PBEsol": "Pm, with a polar distortion", "LDA": "Pm, with a polar distortion"}, "a_b_c_A": {"r²SCAN+rVV10": [4.557, 4.557, 2.944], "PBEsol": [4.569, 4.569, 2.937], "LDA": [4.526, 4.526, 2.915]}, "angles_deg": {"r²SCAN+rVV10": [90.0, 90.0, 91.3], "PBEsol": [90.0, 90.0, 91.4], "LDA": [90.0, 90.0, 91.3]}, "volume_per_formula_unit_A3": {"r²SCAN+rVV10": 30.56, "PBEsol": 30.64, "LDA": 29.85}, "mean_polar_shift_of_Ti_along_a_b_c_A": {"r²SCAN+rVV10": [0.003, -0.003, 0.022], "PBEsol": [0.004, -0.004, 0.038], "LDA": [0.001, -0.001, 0.014]}, "polarisation_of_the_ions'_shifts_by_formal_charges_uC_per_cm2": {"r²SCAN+rVV10": 6.1, "PBEsol": 8.4, "LDA": 5.0}, "what_explains_them_in_r²SCAN+rVV10": {"by_element": {"Ti": {"mean_bond_A": 1.943, "shortest_bond_A": 1.827, "coordination": 5.7, "largest_shift_A": 0.45, "mean_PBEsol_born_charge_along_a_b_c_e": [5.56, 5.56, 7.06]}, "Al": {"mean_bond_A": 1.847, "shortest_bond_A": 1.791, "coordination": 4.9, "largest_shift_A": 0.24, "mean_PBEsol_born_charge_along_a_b_c_e": [3.63, 3.63, 3.24]}, "O": {"largest_shift_A": 0.3, "mean_PBEsol_born_charge_along_a_b_c_e": [-2.73, -2.73, -3.35]}}, "framework's_bonds": {"ideal": 69, "lost": 0, "new": 0}, "cations_on_the_sites_beside_each_anion_vacancy": ["Al Al Ti"], "valence_edge": {"over_the_mean_potential_at_the_oxygen_cores_eV": 122.71, "elements'_shares": {"O": 0.98}}, "conduction_edge": {"over_the_mean_potential_at_the_oxygen_cores_eV": 125.06, "elements'_shares": {"Ti": 0.95, "O": 0.05}}}, "changes": {"from": "rutile TiO₂, stress-free", "1000 over the mean static permittivity": {"r²SCAN+rVV10": 4.6, "PBEsol": 3.3, "LDA": 1.0, "methods_agree_on_the_sign": "yes"}, "the permittivity between fields of ±1 MV/cm along the most polarisable axis": {"r²SCAN+rVV10": -73.0, "PBEsol": -132.0, "LDA": -49.0, "methods_agree_on_the_sign": "yes"}, "the gap, in eV": {"r²SCAN+rVV10": 0.14, "PBEsol": 0.15, "LDA": 0.1, "HSE06": 0.15, "dielectric-dependent hybrid": 0.37, "methods_agree_on_the_sign": "yes"}}, "r²SCAN+rVV10_structure": {"cell_A": [[4.504, 4.504, 0.0], [4.61, -4.61, -0.001], [0.001, -0.001, -8.832]], "fractional_positions": {"Ti": "0.0000 0.4901 0.8240; 0.0000 0.4977 0.4937; 0.0000 0.4874 0.1635; 0.5000 0.0338 0.8324; 0.0000 0.0007 0.6653; 0.5000 0.9289 0.5006; 0.0000 0.9974 0.3341; 0.5000 0.0337 0.1686; 0.0000 0.9859 0.9995; 0.5000 0.5353 0.0007", "Al": "0.5000 0.5224 0.6876; 0.5000 0.5223 0.3139", "O": "0.0000 0.1908 0.8311; 0.0000 0.8012 0.8327; 0.2046 0.4927 0.6665; 0.0000 0.1916 0.5003; 0.0000 0.7993 0.5005; 0.2047 0.4931 0.3357; 0.0000 0.1910 0.1698; 0.0000 0.8011 0.1680; 0.1963 0.4959 0.0007; 0.5000 0.3140 0.8267; 0.3084 0.0006 0.6583; 0.6916 0.0006 0.6583; 0.3082 0.0003 0.3429; 0.6918 0.0003 0.3429; 0.5000 0.3139 0.1750; 0.3046 0.0123 0.0007; 0.6954 0.0123 0.0007; 0.5000 0.7095 0.8362; 0.5000 0.6478 0.5008; 0.5000 0.7093 0.1654; 0.7954 0.4927 0.6665; 0.7953 0.4931 0.3357; 0.8037 0.4959 0.0007"}}, "notes_on_the_results": {"doubts": ["In PBEsol and the LDA a vibration that carries a dipole is so soft that the static permittivity along c (the most polarisable axis in PBEsol) is uncertain by more than 20%.", "In r²SCAN+rVV10, PBEsol and the LDA a field of 1 MV/cm seems to switch the cell to another polarisation or form, which may even lie slightly lower, so the permittivity between the fields includes that jump, and may not be reversible.", "In r²SCAN+rVV10, PBEsol and the LDA the cell is polar, so its permittivity may be a frozen ferroelectric's, and far from that at room temperature."]}, "run_times": ["a search with the learned potential PET-MAD, 5 runs (10 to 35 atoms): 32 to 401 s each on 16 vCPUs (AMD EPYC, Intel Xeon).", "a search with the learned potential PET-MAD, 3 runs (35 atoms): 303 to 322 s each on 32 vCPUs (AMD EPYC).", "PBEsol relaxation in VASP, 17 runs (35 atoms): 171 to 585 s each on 32 vCPUs (AMD EPYC, Intel Xeon).", "PBEsol forces on displaced atoms in VASP, 12 runs (35 atoms): 1,040 to 3,192 s each on 32 vCPUs (AMD EPYC).", "r²SCAN+rVV10 relaxation in VASP, 5 runs (35 atoms): 870 to 1,879 s each on 32 vCPUs (AMD EPYC, Intel Xeon).", "PBEsol permittivity and Born charges by perturbation theory in VASP, 3 runs (35 atoms): 714 to 1,731 s each on 32 vCPUs (AMD EPYC).", "r²SCAN+rVV10 forces on displaced atoms in VASP, 10 runs (35 atoms): 663 to 1,425 s each on 32 vCPUs (AMD EPYC).", "r²SCAN+rVV10 relaxation under constant forces in VASP, 5 runs (35 atoms): 448 to 1,924 s each on 32 vCPUs (AMD EPYC, Intel Xeon).", "r²SCAN+rVV10 levels on a fine mesh in VASP (35 atoms): 505 s on 32 vCPUs (AMD EPYC).", "PBEsol relaxation under constant forces in VASP, 2 runs (35 atoms): 427 to 962 s each on 32 vCPUs (AMD EPYC).", "PBEsol levels on a fine mesh in VASP, 4 runs (35 atoms): 344 to 451 s each on 32 vCPUs (AMD EPYC).", "LDA relaxation in VASP, 3 runs (35 atoms): 445 to 515 s each on 32 vCPUs (AMD EPYC, Intel Xeon).", "LDA forces on displaced atoms in VASP, 5 runs (35 atoms): 343 to 1,173 s each on 32 vCPUs (AMD EPYC, Intel Xeon).", "LDA permittivity and Born charges by perturbation theory in VASP (35 atoms): 918 s on 32 vCPUs (AMD EPYC).", "LDA relaxation under constant forces in VASP, 2 runs (35 atoms): 595 to 728 s each on 32 vCPUs (AMD EPYC, Intel Xeon).", "LDA levels on a fine mesh in VASP (35 atoms): 190 s on 32 vCPUs (Intel Xeon).", "HSE06 single point in VASP, 5 runs (10 to 35 atoms): 59 to 1,814 s each on 32 vCPUs (AMD EPYC, Intel Xeon).", "dielectric-dependent hybrid single point in VASP (35 atoms): 1,220 s on 32 vCPUs (AMD EPYC).", "PBEsol relaxation in VASP, 6 runs (10 to 24 atoms): 11 to 577 s each on 16 vCPUs (AMD EPYC, Intel Xeon).", "PBEsol forces on displaced atoms in VASP, 8 runs (24 atoms): 512 to 931 s each on 16 vCPUs (AMD EPYC, Intel Xeon).", "r²SCAN+rVV10 relaxation in VASP, 2 runs (10 to 24 atoms): 203 to 1,492 s each on 16 vCPUs (AMD EPYC).", "PBEsol permittivity and Born charges by perturbation theory in VASP (24 atoms): 1,226 s on 16 vCPUs (AMD EPYC).", "r²SCAN+rVV10 forces on displaced atoms in VASP, 2 runs (24 atoms): 730 to 773 s each on 16 vCPUs (Intel Xeon).", "LDA relaxation in VASP, 2 runs (10 to 24 atoms): 18 to 877 s each on 16 vCPUs (AMD EPYC, Intel Xeon).", "LDA forces on displaced atoms in VASP (24 atoms): 286 s on 16 vCPUs (Intel Xeon).", "PBEsol levels on a fine mesh in VASP, 2 runs (10 to 24 atoms): 49 to 295 s each on 16 vCPUs (AMD EPYC, Intel Xeon)."]}